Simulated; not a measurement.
{"formula": "CuMnRhSe4", "space_group": "Imma", "property": "relaxed structure and formation energy", "method": {"name": "r²SCAN", "program": "dft", "known_error": "On magnetic metals in our tests, it missed measured formation enthalpies by 0.08 eV per atom and volumes by 2% on average. Its competing phases and elements may have used any of our builds. Put on one zero, their energies agreed within 0.13 meV per atom in nine of ten, but about one magnetic run in fifty ended in another state."}, "notes": ["A learned potential took the relaxation's first steps, and DFT finished it. No distortion of lower symmetry was looked for, except any that an order of spins or orbitals brings, so the crystal may be unstable against one.", "The hull is built from a list of measured and predicted phases of these elements, in the same method. Most of those were relaxed by a learned potential and then loosely by DFT, which in a few left the potential's cell as it was.", "In our tests the cohesive energies of 22 transition metals missed by 0.4 eV per atom on average, and a compound carries its elements' errors in proportion.", "The states at the Fermi level are averaged over about 0.1 eV.", "A label such as Se1 counts that element's sites, in the structure's order.", "Our list of phases has no other structure of this formula, so none was compared.", "Without a U, r²SCAN can turn an insulating sulfide or selenide with moments into a metal, as r²SCAN did GaV₄S₈ in our tests, though most such metals had no gap in HSE06 either.", "r²SCAN can give a metal moments that are too large, or that the real one lacks, and can choose the wrong order."], "structure": {"cell": {"a": 7.259, "b": 7.408, "c": 10.306}, "sites": [["Cu", "4e", 0, 0.25, 0.6266], ["Mn", "4c", 0.25, 0.25, 0.25], ["Rh", "4a", 0, 0, 0], ["Se", "8h", 0, 0.015, 0.2422], ["Se", "8i", 0.2305, 0.25, 0.0068]], "relaxed_in": "r²SCAN", "before_relaxation": {"source": "a guess, made by putting other elements into another crystal's structure, and relaxing or resizing it with learned potentials", "space_group": "Imma", "cell": {"a": 7.221, "b": 7.459, "c": 10.355}, "sites": [["Cu", "4e", 0, 0.25, 0.6277], ["Mn", "4c", 0.25, 0.25, 0.25], ["Rh", "4a", 0, 0, 0], ["Se", "8h", 0, 0.0135, 0.2409], ["Se", "8i", 0.2309, 0.25, 0.0071]]}}, "values": {"formation_energy_eV_per_atom": -0.567, "energy_above_hull_meV_per_atom": 0, "cohesive_energy_eV_per_atom": 3.81, "band_gap_eV": 0.0, "states_at_fermi_level_per_eV_per_atom": 0.36, "unenhanced_sommerfeld_coefficient_mJ_per_K2_per_mol_of_atoms": 0.86, "density_g_per_cm3": 6.44, "volume_Å3_per_atom": 19.79, "magnetic_order": "ferromagnetic", "kind_of_order_is_decided_in_this_method": true, "net_moment_μB_per_formula_unit": 3.05, "dimensions_of_bonding": 3, "is_polar": false, "nearest_neighbours_Å": {"Cu–Se": 2.38, "Rh–Se": 2.5, "Mn–Se": 2.51}, "neighbours": {"Cu": "4 Se (2 at 2.38 and 2 at 2.39 Å) [CuSe₄ tetrahedron]", "Mn": "6 Se (2 at 2.51 and 4 at 2.52 Å) [MnSe₆ octahedron, angles 86 to 94°]", "Rh": "6 Se at 2.50 Å [RhSe₆ octahedron, angles 84 to 96°]", "Se1": "1 Cu at 2.38 Å, 1 Rh at 2.50 Å and 2 Mn at 2.52 Å", "Se2": "1 Cu at 2.39 Å, 2 Rh at 2.50 Å and 1 Mn at 2.51 Å"}, "shortest_distances_of_other_pairs_Å": {"Mn–Mn": 3.63, "Mn–Rh": 3.66, "Rh–Rh": 3.7}, "lowest_mixture_of_other_formulas": [{"formula": "CuMn2Se4", "space_group": "Fd-3m", "share_of_atoms": 0.5, "formation_energy_eV_per_atom": -0.651, "structure_is_by_analogy": true}, {"formula": "CuRh2Se4", "space_group": "Fd-3m", "share_of_atoms": 0.5, "formation_energy_eV_per_atom": -0.483, "structure_is_from": "the Materials Project"}], "energy_above_that_mixture_meV_per_atom": 0}, "notes_on_the_results": {"notes": ["Through its 4 Se, Cu shares corners with 6 Mn and 6 Rh. Through its 6 Se, Mn shares edges with 2 Mn and 4 Rh, and corners with 6 Cu. Through its 6 Se, Rh shares edges with 4 Mn and 2 Rh, and corners with 6 Cu.", "The formation energy is relative to fcc Cu, antiferromagnetic δ-Mn (lower in r²SCAN than its usual form), fcc Rh and trigonal Se.", "The relaxed crystal is itself among the listed phases, one built by analogy with a form of CuCrRhSe₄."]}, "run_times": {"relaxation_and_ground_state": ["The learned potential PET-OMat, first guess at the structure, which DFT may not use (14 atoms): 8 s on 4 vCPUs (Intel Xeon).", "r²SCAN single point (14 atoms, 45 k-points, spin-polarised): 20 s on 4 vCPUs (AMD EPYC).", "r²SCAN single point, 18 runs (spin-polarised): from 14 s (14 atoms, 192 k-points, light settings) to 3.9 min (56 atoms, 96 k-points) on 16 vCPUs, summing to 18 min.", "r²SCAN relaxation, 3 runs (spin-polarised): from 28 s (14 atoms, 144 k-points, 5 steps) to 2.1 min (56 atoms, 36 k-points, 4 steps) on 16 vCPUs (AMD EPYC), summing to 3.9 min.", "r²SCAN single point with band energies, 3 runs (14 atoms, 384 k-points, spin-polarised): from 36 s (bands at 29 k-points) to 53 s (bands at 153 k-points) on 16 vCPUs (AMD EPYC), summing to 2.1 min.", "Together these used 6.3 vCPU-hours."]}}